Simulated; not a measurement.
{"formula": "ScHfFeCo", "space_group": "F-43m", "property": "magnetocrystalline anisotropy and orbital moments", "method": {"name": "r²SCAN with spin–orbit coupling, in the projected form, by second variation, summed by tetrahedra", "program": "dft", "known_error": "On 20 ferromagnetic metals in our tests, given their measured structures and orders, it had the measured easy direction for 16 and the anisotropy constant within a factor of two for 10, but another order can reverse its sign. r²SCAN has no unique form for spins that can tilt. On 60 random magnets with small cells, in the DFT code but with smearing, older PAW data and coarser k-meshes, the spin–orbit part in its multicollinear form, which we trust less, differed from the projected form's by a median of 21%, and had the other sign for 6. In the projected form, second variation came within 10% of self-consistent runs for 56 of the 58 of those that had both."}, "notes": ["With so heavy an element, second variation can be a third off a self-consistent result.", "The anisotropy is for 0 K, and includes the dipolar energy. We haven't tested the orbital moments against measurements.", "The remaining notes are on the crystal's structure and ground state.", "r²SCAN puts the magnetic metals Cr, Fe and Co too low in energy beside many of their compounds, so one that has been made can seem unstable, most of all where that element is among its competing phases.", "r²SCAN can give a metal moments that are too large, or that the real one lacks, and can choose the wrong order."], "caution": "The crystal's structure or ground state is in some doubt; see the notes after the results.", "structure": {"cell": {"a": 6.27}, "sites": [["Sc", "4a", 0, 0, 0], ["Hf", "4b", 0.5, 0.5, 0.5], ["Fe", "4c", 0.25, 0.25, 0.25], ["Co", "4d", 0.75, 0.75, 0.75]], "relaxed_in": "r²SCAN", "starting_structure": "a calculated one from the Alexandria database"}, "values": {"anisotropy_constant_MJ_per_m3": 3.93, "anisotropy_energy_meV_per_magnetic_atom": 0.75, "easy_axis": "c", "direction_is_clear_of_the_k_point_error": true, "orbital_moments_μB": {"spins along c": {"Fe": 0.021, "Co": 0.05}, "spins along a": {"Fe": 0.019, "Co": 0.046}}}, "ground_state": {"method": "r²SCAN", "program": "dft", "energy_above_hull_meV_per_atom": 101, "magnetic_order": "antiferromagnetic"}, "notes_on_the_results": {"notes": ["In the calculated order, spins are opposed in 1/3 of the Co–Fe pairs at 3.13 Å and in 2/3 of the Co–Co pairs at 4.43 Å. The real crystal's pattern can be another.", "Spin–orbit coupling is added to the collinear state by second variation. In r²SCAN the spin moments within atomic spheres are Fe ±1.28, Co ±1.20 μB. The magnetic atoms are taken to be those of Fe and Co.", "The easy axis is c. Spins at right angles to it, along a, cost 0.75 meV per magnetic atom more, so K = 3.93 MJ/m³, to within about 0.04 from the k-points and how they are summed. The order has less symmetry than the crystal, and this is for the domain whose spins are reversed by the shortest step along [011] and kept by that along [110].", "In meV per magnetic atom, the energy along a less that along c is made of +0.75 from spin–orbit coupling in second variation with smearing, +0.01 from removing the smearing and −0.01 from the dipolar fields between the atoms (without a sample's shape). Half the change in each element's spin–orbit energy is Sc −0.02, Hf +0.69, Fe +0.00, Co +0.02. That splits what two elements cause together equally between them, and would add up to the first part if second order were exact.", "Orbital moments are means over a site's atoms, projected on orthogonalised (Löwdin) atomic orbitals, in second variation, and positive where parallel to the atom's spin.", "The dipolar part is summed over the spin density of the run without spin–orbit coupling. It leaves out each atom's field on itself, taking an atom to be all the points that lie nearest to it.", "In its projected form, r²SCAN sees the spin density only along the direction that is being tested, so a tilt of the spins away from that direction has no exchange field.", "The finest k-mesh has 3,456 points. The directions' energies are summed on it by tetrahedra, which have no smearing but converge more slowly with the k-mesh. The density, the spin and orbital moments and the elements' shares have a Gaussian smearing of 0.1 eV. The PAW data and the cutoff, of 561 eV, are the defaults of the DFT code.", "The remaining notes are on the crystal's structure and ground state.", "In its magnetic order, a distortion strains the crystal by up to 1.1%, which is averaged out in the structure that is given."]}, "run_times": {"this_property": ["r²SCAN single point (8 atoms, 432 k-points, spin-polarised): 63 s on 4 vCPUs (Intel Xeon).", "NumPy and SciPy, dipolar sum over the spin density: 4 s on 4 vCPUs (Intel Xeon).", "r²SCAN single point with force-theorem magnetic anisotropy, continued from the converged state (8 atoms, 432 k-points, 3,456-point k-mesh for the non-self-consistent bands, spin-polarised): 7.4 min on 4 vCPUs (Intel Xeon).", "Together these used 34 vCPU-minutes."]}}